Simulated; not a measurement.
{"formula": "IrGa", "space_group": "C2/m", "property": "relaxed structure and formation energy", "method": {"name": "r²SCAN", "program": "our DFT code", "known_error": "On alloys and other crystals with few anions or none in our tests, it missed measured formation enthalpies by 0.05 eV per atom and volumes by 1.5% on average. Its competing phases and elements may have used any of our builds. Put on one zero, their energies agreed within 0.13 meV per atom in nine of ten, but about one magnetic run in fifty ended in another state."}, "notes": ["A learned potential took the relaxation's first steps, and DFT finished it. No distortion of lower symmetry was looked for, except any that an order of spins or orbitals brings, so the crystal may be unstable against one.", "The values with spin–orbit coupling rest on a further run, with no atom moved. All the others leave it out. In our tests on six compounds, our DFT code and VASP differed by 0.01 eV per atom on average in the coupling's effect on the formation energy.", "The hull is built from a list of measured and predicted phases of these elements, in the same method. Most of those were relaxed by a learned potential and then loosely by DFT, which in a few left the potential's cell as it was.", "In our tests the cohesive energies of 22 transition metals missed by 0.4 eV per atom on average, and a compound carries its elements' errors in proportion.", "The states at the Fermi level are averaged over about 0.1 eV.", "A label such as Ir1 counts that element's sites, in the structure's order.", "The formation energy is relative to fcc Ir and α-Ga."], "structure": {"cell": {"a": 17.69, "b": 2.958, "c": 4.333, "beta": 99.11}, "sites": [["Ir", "4i", 0.0595, 0, 0.2825], ["Ir", "4i", 0.1818, 0, 0.8277], ["Ga", "4i", 0.3136, 0, 0.6613], ["Ga", "4i", 0.4374, 0, 0.2136]], "relaxed_in": "r²SCAN", "before_relaxation": {"source": "a guess, made by putting other elements into another crystal's structure, and relaxing or resizing it with learned potentials", "space_group": "C2/m", "cell": {"a": 17.72, "b": 2.929, "c": 4.411, "beta": 101.62}, "sites": [["Ir", "4i", 0.0596, 0, 0.2824], ["Ir", "4i", 0.1883, 0, 0.8228], ["Ga", "4i", 0.3172, 0, 0.6633], ["Ga", "4i", 0.4353, 0, 0.2126]]}}, "values": {"formation_energy_eV_per_atom": -0.441, "energy_above_hull_meV_per_atom": 0, "cohesive_energy_eV_per_atom": 5.42, "band_gap_eV": 0.0, "states_at_fermi_level_per_eV_per_atom": 0.22, "unenhanced_sommerfeld_coefficient_mJ_per_K2_per_mol_of_atoms": 0.52, "density_g_per_cm3": 15.55, "volume_Å3_per_atom": 13.99, "magnetic_order": "none", "formation_energy_with_spin_orbit_eV_per_atom": -0.412, "band_gap_with_spin_orbit_eV": 0.0, "states_at_fermi_level_with_spin_orbit_per_eV_per_atom": 0.23, "dimensions_of_bonding": 3, "is_polar": false, "nearest_neighbours_Å": {"Ir–Ga": 2.55}, "neighbours": {"Ir1": "8 Ga at 2.60 to 2.67 Å and 5 Ir at 2.94 to 3.04 Å", "Ir2": "7 Ga at 2.55 to 2.65 Å and 5 Ir (1 at 2.94, 2 at 2.96 and 2 at 3.02 Å)", "Ga1": "7 Ir at 2.55 to 2.67 Å and 5 Ga (2 at 2.87, 2 at 2.96 and 1 at 2.98 Å)", "Ga2": "8 Ir at 2.56 to 2.63 Å and 6 Ga at 2.96 to 3.15 Å"}, "lowest_mixture_of_other_formulas": [{"formula": "Ir5Ga6", "space_group": "Immm", "share_of_atoms": 0.917, "formation_energy_eV_per_atom": -0.451, "structure_is_from": "Alexandria"}, {"formula": "Ir", "share_of_atoms": 0.083}], "energy_above_that_mixture_meV_per_atom": -28}, "measured": ["Measured on IrGa (Pm-3m): formation enthalpy -86.6 kJ/mol, or -0.4488 eV/atom (298 K, direct synthesis calorimetry).", "Measured on IrGa (Pm-3m): formation enthalpy -86.6 kJ/mol (give or take 0.019, by direct synthesis calorimetry).", "Measured on GaIr (Pm-3m): volume 13.55 Å³/atom (diffraction)."], "notes_on_the_results": {"notes": ["Another structure of this formula, a measured one (COD 1523837) in space group Pm-3m, lies 11 meV per atom above the crystal.", "No lower state came from starting with parallel spins.", "Its electrons could fill whole bands, but these overlap the next by at least 1.93 eV."]}, "run_times": {"relaxation_and_ground_state": ["The learned potential PET-MAD, first guess at the structure, which DFT may not use (8 atoms): 9 s on 4 vCPUs (Intel Xeon).", "Our DFT code, r²SCAN single point, 4 runs (8 atoms): from 11 s (80 k-points, spin-polarised) to 18 s (288 k-points, spin-polarised, light settings) on 4 vCPUs (AMD EPYC), summing to 55 s.", "Our DFT code, r²SCAN single point (8 atoms, 960 k-points): 12 s on 16 vCPUs (AMD EPYC).", "Our DFT code, r²SCAN relaxation (8 atoms, 405 k-points, 7 steps): 13 s on 16 vCPUs (AMD EPYC).", "Our DFT code, r²SCAN single point with band energies (8 atoms, 405 k-points, bands at 540 k-points): 11 s on 16 vCPUs (AMD EPYC).", "Our DFT code, r²SCAN single point with density of states (8 atoms, 200 k-points, 1,600-point k-mesh for the density of states): 9 s on 16 vCPUs (AMD EPYC).", "Our DFT code, r²SCAN+SOC single point with density of states (8 atoms, 200 k-points, 1,600-point k-mesh for the density of states): 32 s on 16 vCPUs (AMD EPYC).", "Together these used 25 vCPU-minutes."]}}